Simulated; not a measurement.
{"formula": "CsCuZrS3", "space_group": "Cmcm", "property": "relaxed structure and ground state", "method": {"name": "vdW-DF-cx", "program": "VASP 6.6.1", "in_general": "The crystal is relaxed with density functional theory in VASP, a plane-wave PAW code, using vdW-DF-cx, a nonlocal van der Waals functional, with spin. DFT starts from a learned potential's guess (PET-MAD or PET-OMat) where that lies near the starting structure, and from the starting structure too where the guess goes far. A few collinear magnetic orders are tried wherever a moment survives, and the relaxation keeps the starting symmetry unless such an order lowers it. All this is at 0 K, for perfectly ordered crystals, without zero-point energy, spin–orbit coupling or a Hubbard U. VASP gives the energies, forces and stresses, and our own optimiser moves the atoms and the cell, with the stress corrected for the finite cutoff."}, "values": {"volume_Å3_per_atom": 23.13, "density_g_per_cm3": 4.59, "formation_energy_eV_per_atom": -1.385, "band_gap_eV": 0.62, "least_direct_gap_eV": 0.62, "magnetic_order": "none"}, "structure": {"cell": {"a": 3.744, "b": 15.211, "c": 9.747}, "sites": [["Cs", "4c", 0, 0.2572, 0.25], ["Cu", "4c", 0, 0.5341, 0.25], ["Zr", "4a", 0, 0, 0], ["S", "4c", 0, 0.9434, 0.25], ["S", "8f", 0, 0.387, 0.5508]], "relaxed_in": "vdW-DF-cx", "starting_structure": "a calculated one from the Alexandria database", "before_relaxation": {"space_group": "Cmcm", "cell": {"a": 3.808, "b": 15.649, "c": 9.885}, "sites": [["Cs", "4c", 0, 0.2571, 0.25], ["Cu", "4c", 0, 0.532, 0.25], ["Zr", "4a", 0, 0, 0], ["S", "4c", 0, 0.9441, 0.25], ["S", "8f", 0, 0.3905, 0.5526]]}}, "notes_on_the_results": {"notes": ["Relaxed CsCuZrS₃: space group Cmcm, 12 atoms in the primitive cell, 23.13 Å³ per atom, 4.59 g/cm³", "Neighbours: Cs has 8 S (2 at 3.39, 4 at 3.48 and 2 at 3.53 Å). Cu has 4 S (2 at 2.28 and 2 at 2.33 Å) and 4 Zr at 3.12 Å [CuS₄ tetrahedron, angles 107 to 117°]. Zr has 6 S (2 at 2.58 and 4 at 2.59 Å) and 4 Cu at 3.12 Å [ZrS₆ octahedron]. S1 has 2 Cu at 2.33 Å (107° apart), 2 Zr at 2.58 Å and 2 Cs at 3.39 Å. S2 has 1 Cu at 2.28 Å, 2 Zr at 2.59 Å and 3 Cs (2 at 3.48 and 1 at 3.53 Å). The shortest Cs–Cs distance is 3.74 Å, Cu–Cu 3.74 Å, Zr–Zr 3.74 Å and Cs–Cu 3.88 Å.", "Formation energy: −1.385 eV per atom, from bcc Cs (space group Im-3m), fcc Cu (space group Fm-3m), hcp Zr (space group P6_3/mmc) and orthorhombic S₈ (space group Fddd).", "Magnetism: no moments survive from a start with parallel spins.", "Band gap (vdW-DF-cx): 0.62 eV, direct, at Γ."]}, "run_times": {"this_calculation": ["The learned potential PET-MAD, first guess at the structure, which DFT may not use (12 atoms): 10 s on 4 vCPUs (Intel Xeon).", "VASP, vdW-DF-cx single point, 2 runs (12 atoms): 70 s (20 k-points, spin-polarised, light settings) and 1.7 min (80 k-points) on 16 vCPUs (AMD EPYC).", "The learned potential PET-OMat, finite-difference Hessian to precondition DFT's relaxation (12 atoms): 8 s on 4 vCPUs (AMD EPYC).", "VASP, vdW-DF-cx relaxation (12 atoms, 48 k-points, 4 steps): 3.6 min on 16 vCPUs (AMD EPYC).", "VASP, vdW-DF-cx single point with band energies (12 atoms, 80 k-points, bands at 122 k-points): 3.5 min on 16 vCPUs (AMD EPYC).", "Together these used 2.7 vCPU-hours."]}}